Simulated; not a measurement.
{"material": "amorphous SiO₂/largely crystalline HfO₂ with an oxide layer of 75% P and 25% Sr", "family": "dipole layers between amorphous silica and largely crystalline hafnia", "design": {"dopant": "Sr", "codopant": "P", "share": 75}, "added_cations_1e14_per_cm2": {"P": 5.44, "Sr": 1.81}, "method": "Learned potentials made this structure. NEP89 quenched the two films, and PET-MAD relaxed them, and then, with every mass set to 25 u, melted the middle of the stack at 5000 K, held it at 3200 K for 4.5 ps, cooled it to 1400 K in 9 ps and then to 100 K, and relaxed it. r²SCAN at 500 eV (PAW, Γ point, dipole correction) then relaxed it for up to 12 steps, towards 0.12 eV/Å. Atoms tagged 0 stayed where the potentials put them, and those tagged 2 moved as one body. The undoped stacks' and crystalline oxides' values were calculated beforehand in the DFT code, with the same PAW files. A threshold shift is the vacuum step of a blank, which is the same stack with a layer of HfO₂, less this stack's. In trials with P alone, no chain of bonds joined the silica to the hafnia in 3 of 16 cells. The shift of such a cell is that of two separate faces with the oxide between them, and not of a bonded gate stack.", "check_against_measurements": "This method missed its check: for six elements, differences between mean shifts were 0.32 V off, where 0.25 was allowed and predicting no change gives 0.44. That supports a large change's direction, and not its size. The other quantities are unchecked. No measured shift was compared for P. Measured with Sr alone, in other stacks: the most negative of five caps of unknown dose (Kirsch et al., Applied Physics Letters, 2008), whose shifts were 0.25 to 0.6 V in size (Sivasubramani et al., VLSI Symposium 2007).", "limits": "There is no silicon channel, gate metal or fixed charge, and the layer was put at the interface by hand. The potentials have no explicit long-range electrostatics. PET-MAD's energies favour large dipoles more than r²SCAN's do, so it probably exaggerates differences between layers. The slab's free faces can set its gap. The melt's height is fixed by an assumed volume for each oxide, which the added thickness mostly repeats.", "note": "This is one small glass. Its step scatters from glass to glass by 0.6 to 1.2 V, depending on the layer, so only the mean of many is a prediction. A state's shares are as the DFT code divides it among the atoms, and another division would give other shares.", "zero_of_the_shifts": "The blank only adds HfO₂ to HfO₂, which should shift nothing, yet its vacuum step lies 0.26 ± 0.05 V from that of the stack with no layer, for an unknown cause. So the zero of these shifts is unsure by about that much, and those from the blank were mostly more negative than the measured ones.", "threshold_shift_of_all_cells_V": {"mean": -0.526, "standard_error": 0.096, "cells": 126, "mean_from_the_stack_with_no_layer": -0.262}, "r2SCAN": {"vacuum_step_hafnia_less_silica_eV": 0.735, "slab_gap_eV": 3.448, "highest_filled_state_shares": {"O": 0.95, "Si": 0.0, "Hf": 0.05, "Sr": 0.0, "P": 0.0}, "lowest_empty_state_shares": {"O": 0.71, "Si": 0.28, "Hf": 0.0, "Sr": 0.0, "P": 0.01}, "threshold_shift_V": -2.305, "largest_force_left_eV_per_angstrom": 0.085, "dopants": {"P": {"effective_coordination_number": 3.91, "oxygen_bond_angstrom": 1.536, "share_of_its_oxygens_on_Si": 0.25, "share_of_its_oxygens_on_Hf": 0.54}, "Sr": {"effective_coordination_number": 5.52, "oxygen_bond_angstrom": 2.5, "share_of_its_oxygens_on_Si": 0.0, "share_of_its_oxygens_on_Hf": 0.5}}, "Si_O_Si_bridges": 45, "oxygens_on_one_Si": 6, "O_O_bonds": 0}, "structure_from_the_learned_potentials": {"cell_angstrom": [10.5, 10.5, 30.0], "elements": "O Si Si O O Si Si O O Si O O O O O O Si Si O O O O O Si O O O O O Si O O Si Si Si O O O O O Si O Si O O Si O Si O O O O O O Si Si Si O Si O Si O O O O O Si Si Si O O O O O O O Hf O O Hf Hf O Hf O Hf O O Hf O O O Hf O O Hf O Hf O O Hf O O O O Hf O O O Hf Hf O O O Hf O Hf O Hf O O O Hf O Hf O Hf O O O Hf O O Hf O O Hf O Hf O O O Hf O O Sr O O O O O O O O Sr O P P O O O O O P P O O O P P", "tags": "0111011010010010000011001111000001011000110100110100011000110100110110001221211212112121121222211112112222122112222121112112211212111221221121221111111111111111111111111", "positions_angstrom": [[3.617, 1.126, 7.344], [0.044, 1.37, 11.646], [7.741, 1.33, 11.79], [7.798, 1.044, 10.163], [2.63, 7.328, 5.517], [6.736, 4.817, 10.838], [2.865, 1.29, 11.306], [6.095, 4.151, 5.754], [10.39, 6.323, 13.136], [1.507, 3.139, 6.14], [9.418, 0.23, 5.971], [2.052, 8.408, 9.93], [2.141, 4.634, 5.901], [0.182, 6.115, 5.963], [6.244, 3.362, 10.164], [10.441, 2.784, 5.808], [6.279, 2.517, 5.944], [1.749, 6.162, 6.293], [7.219, 9.412, 6.822], [8.988, 1.961, 7.894], [2.88, 10.201, 11.727], [9.161, 2.139, 12.102], [2.459, 2.173, 5.243], [8.832, 9.543, 6.924], [6.003, 4.476, 12.269], [4.444, 8.211, 11.096], [9.134, 7.383, 11.235], [2.084, 7.522, 12.246], [9.32, 8.074, 6.527], [2.61, 7.685, 8.613], [4.846, 8.746, 6.284], [6.202, 2.205, 7.543], [6.778, 5.261, 6.744], [9.212, 10.078, 13.356], [9.443, 6.507, 6.899], [10.401, 1.139, 10.05], [6.504, 2.017, 12.579], [1.699, 2.822, 7.735], [9.465, 6.393, 8.53], [7.808, 2.2, 5.492], [1.224, 6.14, 12.165], [6.074, 6.23, 10.427], [3.26, 8.761, 6.06], [0.517, 5.758, 10.713], [5.09, 1.649, 5.228], [9.194, 1.832, 6.269], [2.796, 1.443, 9.712], [2.869, 8.625, 11.319], [9.324, 9.931, 8.422], [8.353, 5.001, 10.586], [3.969, 6.852, 8.926], [2.619, 8.9, 7.538], [6.53, 4.688, 8.244], [0.009, 10.462, 12.479], [5.226, 3.046, 12.525], [3.077, 2.262, 8.371], [6.088, 8.315, 7.19], [6.265, 6.781, 6.7], [9.496, 6.109, 10.156], [1.514, 1.975, 11.93], [3.602, 1.123, 5.713], [4.18, 2.133, 11.681], [8.343, 5.433, 6.4], [1.749, 6.509, 7.901], [7.868, 10.363, 12.508], [9.302, 8.472, 13.582], [5.746, 3.326, 8.621], [9.089, 0.896, 9.129], [5.163, 7.415, 9.865], [5.972, 8.356, 8.823], [3.092, 10.142, 5.21], [4.138, 3.494, 8.471], [10.029, 9.473, 19.785], [0.346, 7.869, 22.766], [0.395, 9.62, 24.721], [6.858, 9.606, 21.104], [1.761, 9.618, 23.246], [1.496, 0.388, 18.862], [5.717, 6.158, 19.06], [7.009, 2.612, 23.265], [0.351, 7.77, 20.541], [5.598, 0.867, 22.776], [0.864, 4.046, 16.702], [4.162, 0.674, 20.071], [9.601, 4.363, 24.357], [1.629, 8.106, 19.002], [8.453, 9.616, 24.786], [2.078, 4.347, 20.307], [1.571, 6.1, 21.066], [8.121, 4.362, 22.978], [5.333, 4.918, 16.349], [7.009, 6.113, 23.264], [3.196, 9.617, 24.781], [8.455, 6.116, 24.786], [1.76, 2.618, 23.244], [7.57, 3.821, 16.994], [3.097, 9.578, 19.658], [5.702, 2.416, 16.049], [2.108, 4.882, 12.742], [7.013, 9.614, 23.26], [1.689, 9.585, 21.188], [5.389, 3.586, 18.307], [5.639, 2.612, 24.737], [5.594, 4.361, 22.778], [1.759, 6.119, 23.246], [2.875, 7.869, 22.962], [9.631, 6.568, 19.548], [8.124, 7.864, 22.973], [9.599, 7.865, 24.356], [6.078, 4.511, 20.47], [6.919, 6.16, 21.209], [5.595, 7.858, 22.778], [8.454, 2.612, 24.79], [9.602, 0.865, 24.355], [5.64, 6.11, 24.737], [0.533, 9.385, 17.826], [0.344, 4.367, 22.765], [5.995, 0.843, 20.601], [7.845, 4.234, 19.466], [10.331, 5.599, 16.637], [0.397, 2.618, 24.722], [0.459, 0.764, 20.582], [6.606, 2.662, 21.142], [4.342, 4.366, 24.359], [5.639, 9.614, 24.727], [4.217, 5.382, 18.081], [10.095, 3.572, 18.223], [2.878, 0.866, 22.96], [6.771, 1.17, 18.798], [4.343, 7.865, 24.359], [3.998, 4.613, 20.188], [4.352, 8.212, 20.245], [8.363, 2.389, 18.721], [2.874, 4.37, 22.962], [0.395, 6.116, 24.723], [6.216, 7.826, 20.305], [0.349, 0.872, 22.764], [4.344, 0.865, 24.357], [2.243, 4.509, 18.253], [1.593, 2.547, 21.009], [8.126, 0.864, 22.97], [8.951, 5.395, 18.14], [3.197, 2.617, 24.773], [3.197, 6.119, 24.778], [5.807, 0.161, 16.767], [4.129, 3.533, 13.685], [7.13, 8.801, 16.005], [4.271, 8.803, 15.381], [1.876, 8.584, 16.392], [2.322, 4.316, 15.194], [3.805, 9.47, 17.697], [8.808, 1.223, 17.017], [10.384, 2.574, 15.55], [5.931, 6.899, 14.865], [9.283, 1.638, 20.225], [9.856, 1.186, 15.91], [3.146, 4.739, 13.983], [7.72, 6.641, 17.046], [3.872, 6.022, 14.07], [7.066, 8.576, 18.512], [7.839, 6.483, 13.253], [9.286, 8.581, 17.244], [6.052, 3.62, 16.864], [3.386, 8.467, 16.559], [0.503, 0.276, 16.272], [3.731, 7.027, 17.062], [9.113, 0.506, 14.684], [7.808, 8.177, 17.214], [9.087, 7.133, 12.813]]}, "structure_after_r2SCAN": {"cell_angstrom": [10.5, 10.5, 30.0], "elements": "O Si Si O O Si Si O O Si O O O O O O Si Si O O O O O Si O O O O O Si O O Si Si Si O O O O O Si O Si O O Si O Si O O O O O O Si Si Si O Si O Si O O O O O Si Si Si O O O O O O O Hf O O Hf Hf O Hf O Hf O O Hf O O O Hf O O Hf O Hf O O Hf O O O O Hf O O O Hf Hf O O O Hf O Hf O Hf O O O Hf O Hf O Hf O O O Hf O O Hf O O Hf O Hf O O O Hf O O Sr O O O O O O O O Sr O P P O O O O O P P O O O P P", "tags": "0111011010010010000011001111000001011000110100110100011000110100110110001221211212112121121222211112112222122112222121112112211212111221221121221111111111111111111111111", "positions_angstrom": [[3.617, 1.126, 7.344], [0.178, 1.318, 11.591], [7.9, 1.259, 11.843], [7.905, 1.007, 10.207], [2.63, 7.328, 5.517], [6.801, 4.787, 10.826], [2.98, 1.23, 11.291], [6.095, 4.151, 5.754], [10.466, 6.159, 13.066], [1.507, 3.139, 6.14], [9.418, 0.23, 5.971], [2.077, 8.405, 9.934], [2.141, 4.634, 5.901], [0.182, 6.115, 5.963], [6.282, 3.339, 10.14], [10.441, 2.784, 5.808], [6.279, 2.517, 5.944], [1.749, 6.162, 6.293], [7.219, 9.412, 6.822], [8.988, 1.961, 7.894], [2.96, 10.15, 11.717], [9.32, 2.068, 12.122], [2.459, 2.173, 5.243], [8.832, 9.543, 6.924], [6.126, 4.395, 12.258], [4.474, 8.155, 11.097], [9.251, 7.328, 11.192], [2.112, 7.449, 12.215], [9.32, 8.074, 6.527], [2.61, 7.685, 8.613], [4.846, 8.746, 6.284], [6.202, 2.205, 7.543], [6.778, 5.261, 6.744], [9.439, 9.965, 13.305], [9.443, 6.507, 6.899], [10.499, 1.19, 9.979], [6.65, 1.951, 12.569], [1.699, 2.822, 7.735], [9.465, 6.393, 8.53], [7.808, 2.2, 5.492], [1.306, 6.036, 12.104], [6.11, 6.191, 10.405], [3.26, 8.761, 6.06], [0.598, 5.675, 10.639], [5.09, 1.649, 5.228], [9.194, 1.832, 6.269], [2.839, 1.422, 9.7], [2.906, 8.574, 11.331], [9.324, 9.931, 8.422], [8.412, 4.955, 10.545], [3.969, 6.852, 8.926], [2.619, 8.9, 7.538], [6.53, 4.688, 8.244], [0.139, 10.34, 12.287], [5.363, 2.941, 12.475], [3.077, 2.262, 8.371], [6.088, 8.315, 7.19], [6.265, 6.781, 6.7], [9.568, 6.053, 10.134], [1.637, 1.922, 11.921], [3.602, 1.123, 5.713], [4.353, 1.999, 11.6], [8.343, 5.433, 6.4], [1.749, 6.509, 7.901], [8.039, 10.306, 12.572], [9.512, 8.36, 13.522], [5.746, 3.326, 8.621], [9.149, 0.9, 9.133], [5.186, 7.381, 9.864], [5.972, 8.356, 8.823], [3.092, 10.142, 5.21], [4.138, 3.494, 8.471], [10.39, 9.031, 19.7], [0.816, 7.356, 22.59], [0.864, 9.107, 24.544], [7.276, 9.09, 20.957], [2.23, 9.105, 23.07], [1.839, -0.08, 18.695], [6.035, 5.677, 18.935], [7.479, 2.098, 23.088], [0.721, 7.294, 20.397], [6.068, 0.353, 22.6], [1.182, 3.828, 16.619], [4.713, 0.108, 19.654], [10.071, 3.85, 24.18], [1.936, 7.646, 18.831], [8.923, 9.103, 24.61], [2.453, 3.854, 20.152], [1.97, 5.618, 20.884], [8.59, 3.848, 22.801], [5.705, 4.496, 16.106], [7.479, 5.6, 23.088], [3.666, 9.103, 24.604], [8.925, 5.603, 24.61], [2.23, 2.104, 23.067], [7.943, 3.412, 16.764], [3.46, 9.085, 19.481], [6.121, 2.011, 15.704], [2.231, 4.794, 12.619], [7.482, 9.1, 23.084], [2.112, 9.104, 21.016], [5.719, 3.07, 17.99], [6.109, 2.099, 24.56], [6.063, 3.848, 22.602], [2.229, 5.605, 23.07], [3.345, 7.356, 22.786], [9.923, 6.194, 19.385], [8.594, 7.35, 22.796], [10.069, 7.352, 24.18], [6.432, 4.009, 20.356], [7.308, 5.653, 21.046], [6.065, 7.344, 22.601], [8.924, 2.098, 24.613], [10.071, 0.352, 24.179], [6.11, 5.597, 24.56], [0.842, 8.941, 17.675], [0.814, 3.854, 22.588], [6.477, 0.325, 20.392], [8.139, 3.829, 19.264], [10.554, 5.316, 16.491], [0.866, 2.105, 24.545], [0.837, 0.286, 20.442], [7.044, 2.158, 20.946], [4.812, 3.853, 24.182], [6.108, 9.101, 24.551], [4.605, 4.892, 17.892], [10.432, 3.316, 18.116], [3.347, 0.353, 22.784], [7.272, 0.711, 18.607], [4.812, 7.352, 24.182], [4.38, 4.046, 19.99], [4.632, 7.689, 20.139], [8.796, 2.01, 18.621], [3.343, 3.857, 22.786], [0.865, 5.603, 24.546], [6.503, 7.328, 20.251], [0.818, 0.358, 22.588], [4.814, 0.352, 24.18], [2.604, 4.147, 18.102], [2.048, 2.032, 20.836], [8.596, 0.351, 22.793], [9.183, 5.072, 17.971], [3.667, 2.104, 24.596], [3.666, 5.606, 24.601], [5.826, -0.112, 16.803], [4.21, 3.391, 13.571], [7.276, 8.598, 16.016], [4.394, 8.416, 15.162], [2.071, 7.93, 16.231], [2.53, 4.312, 15.077], [3.959, 8.948, 17.497], [9.552, 0.843, 17.068], [11.017, 2.192, 15.501], [6.137, 6.64, 14.875], [9.725, 1.298, 20.131], [10.449, 0.818, 15.848], [3.312, 4.667, 13.836], [7.966, 6.374, 16.882], [4.111, 5.902, 13.804], [7.295, 8.169, 18.482], [7.936, 6.435, 13.168], [9.49, 8.327, 17.156], [6.437, 3.188, 16.576], [3.586, 7.949, 16.345], [1.017, -0.229, 16.014], [4.115, 6.548, 16.813], [9.522, 0.339, 14.652], [8.017, 7.904, 17.15], [9.211, 7.042, 12.765]]}, "run_times": ["melt and quench of 2 cells with the learned potential PET-MAD, 64 runs (169 atoms): 3,320 to 8,867 s each on 4 vCPUs (AMD EPYC).", "r²SCAN relaxation, 127 runs (169 atoms): 142 to 1,340 s each on 16 vCPUs (AMD EPYC, Intel Xeon).", "HSE06 single point, 4 runs (169 atoms): 420 to 1,516 s each on 16 vCPUs (AMD EPYC, Intel Xeon)."]}